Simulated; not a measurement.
{"formula": "HfRhCuSn", "space_group": "F-43m", "property": "Mössbauer parameters", "of": {"nucleus": "119Sn"}, "method": {"name": "r²SCAN", "program": "dft", "known_error": "In our tests its isomer shifts missed 27 measured ones by 0.12 mm/s on average, and its splittings were typically a quarter off, and too large for tin(II)."}, "notes": ["The parameters are for atoms at rest. Velocities are for the γ ray of 23.87 keV.", "The isomer shift is against CaSnO₃ or SnO₂, from the density at the nucleus by a straight line that is fitted to the measured shifts of 27 sites. How well it ranks similar crystals hasn't been tested.", "The values leave out spin–orbit coupling."], "values": {"sites": {"Sn": {"isomer_shift_mm_per_s": 1.21, "quadrupole_splitting_mm_per_s": 0}}}, "structure": {"cell": {"a": 6.412}, "sites": [["Hf", "4a", 0, 0, 0], ["Rh", "4c", 0.25, 0.25, 0.25], ["Cu", "4d", 0.75, 0.75, 0.75], ["Sn", "4b", 0.5, 0.5, 0.5]], "relaxed_in": "r²SCAN", "starting_structure": "a calculated one from the Open Quantum Materials Database"}, "ground_state": {"method": "r²SCAN", "program": "dft", "energy_above_hull_meV_per_atom": 53, "magnetic_order": "none"}, "notes_on_the_results": {"notes": ["By Löwdin's projections, Sn's valence shell holds 1.27 s and 3.19 p electrons. These counts move charge from anions to cations, so they compare only between sites with like neighbours, and to about 0.03 electron. In a few test crystals an s electron was worth about +3.6 mm/s of shift, and a p electron −0.4."]}, "run_times": {"this_property": ["r²SCAN single point with electric field gradients, 2 runs (4 atoms): 25 s (18×18×18 k-mesh) and 49 s (25×25×25 k-mesh) on 4 vCPUs (AMD EPYC).", "r²SCAN single point (4 atoms, 15×15×15 k-mesh): 20 s on 4 vCPUs (AMD EPYC).", "Together these used 6.3 vCPU-minutes."]}}